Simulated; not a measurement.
{"formula": "LaOs2Si2", "space_group": "I4/mmm", "property": "orbital make-up of the electronic states", "method": {"name": "r²SCAN, with Löwdin's projections of the states", "program": "our DFT code", "known_error": "In our tests on 61 crystals, our DFT code and VASP agreed within 0.05 eV on a centre and 1 point on a share nine times in ten, but another choice of orbitals often changes a share by 10 to 60% of itself, and typically moves a centre by 0.1 eV, or by 0.3 for an early metal's d and 0.7 for a metal's p."}, "notes": ["Our DFT code projects the states on free atoms' orbitals, made orthogonal by Löwdin's method, and our own script averages over energy, so counts and shares are approximate.", "A shell's centre is the mean energy of the middle 80% of its filled states, over all its element's atoms, and its marks are the means around their 10% and 90% points. Its count includes its share of the bonds, so a formally empty shell has one too.", "Energies are from the Fermi level, and states are counted down to −12 eV, or −17 for La 5d and Si 3p. A shell may have gaps between its marks, so its centre is a mean and needn't be a level. Weight in a distant band can pull a mark far out, and the centre too.", "Densities of states are of both spins, and are converged to about 5%, except beside narrow peaks and in dips. Those at the Fermi level are averaged over about 0.1 eV, so beside a steep edge they take in its tail.", "The rest of the states lies in shells that aren't named, such as most elements' outer s, or in no orbital, as between the atoms. Most metals' empty p shells aren't projected on, so their neighbours' counts and shares take in part of that weight.", "The d shell of La is wide enough to take in part of the neighbours' states, so its weight in the filled states and at the Fermi level can be too high.", "The f shell of La is empty in the free atom, so its count is mixed in from other states, and its weight in the filled states and at the Fermi level depends much on the projection.", "These states are calculated without spin–orbit coupling, which would split Os 5d."], "values": {"filled_shells": {"La 5d": {"electrons_per_atom": 2.1, "centre_eV": -2.96, "lower_mark_eV": -8.0, "upper_mark_eV": -0.4}, "La 4f": {"electrons_per_atom": 0.2, "centre_eV": -2.06, "lower_mark_eV": -5.3, "upper_mark_eV": -0.4}, "Os 5d": {"electrons_per_atom": 7.2, "centre_eV": -2.63, "lower_mark_eV": -5.5, "upper_mark_eV": -0.8}, "Si 3p": {"electrons_per_atom": 2.8, "centre_eV": -3.79, "lower_mark_eV": -6.7, "upper_mark_eV": -1.4}}, "states_at_the_fermi_level_per_eV_per_atom": 0.42, "mean_states_per_eV_per_atom_in_ranges_from_the_fermi_level": {"−1.5 to 0 eV": 0.74, "−0.3 to 0 eV": 0.51, "0 to 0.3 eV": 0.42, "0 to 1.5 eV": 0.35}, "shares_at_the_fermi_level_percent": {"Os 5d": 47, "La 5d": 22, "Si 3p": 16, "La 4f": 3, "the rest": 12}, "states_at_the_fermi_level_per_eV_per_atom_of_its_element": {"La 5d": 0.46, "La 4f": 0.067, "Os 5d": 0.49, "Si 3p": 0.17}}, "structure": {"cell": {"a": 4.234, "c": 10.019}, "sites": [["La", "2a", 0, 0, 0], ["Os", "4d", 0, 0.5, 0.25], ["Si", "4e", 0, 0, 0.3612]], "relaxed_in": "r²SCAN", "starting_structure": "a calculated one from the Materials Project"}, "ground_state": {"method": "r²SCAN", "program": "our DFT code", "energy_above_hull_meV_per_atom": 0, "magnetic_order": "none"}, "notes_on_the_results": {"notes": ["Within 1.5 eV of the Fermi level the density of states, per eV and atom and averaged over about 0.1 eV, is highest (1.01) at the lower end of that range. Within 1.5 eV of the Fermi level it is lowest (0.28) at +1.05 eV."]}, "run_times": {"this_property": ["Our DFT code, r²SCAN single point with density of states (5 atoms, 9×9×9 k-mesh, 17×17×17 k-mesh for the density of states): 26 s on 4 vCPUs (AMD EPYC)."]}}